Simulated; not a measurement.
{"what": "the Cl 2p, Ti 2p, Zr 3d and O 1s XPS lines at a defect", "defect": "Cl in place of O", "place": "1.6 Å from the electrode's outer plane at interface 1", "stack": "orthorhombic Hf₀.₅Zr₀.₅O₂ between TiN(111) electrodes", "series": ["XPS lines: Impurities in place of O at interface 1, in a stack of orthorhombic Hf₀.₅Zr₀.₅O₂ between TiN(111) electrodes, by the element", "XPS lines: Cl in place of O at the interface, for orthorhombic Hf₀.₅Zr₀.₅O₂ between electrodes, by the electrode"], "model": "The clean cell has 356 atoms and an area of 160 Å², with sides of 15.2 and 10.5 Å. It repeats the electrode and the oxide with no vacuum, so it's a shorted capacitor with two interfaces, whose outer planes of metal are 17.9 Å apart. The electrode is 7 atomic planes of rock-salt TiN(111), ending in Ti. It's strained by +1.6% and +1.3% in the plane, to fit the oxide, which has r²SCAN's lattice. The oxide has its exact formula, with no further oxygen for the electrode. Its interior is polarised across the layers, from interface 2 towards interface 1, and its planes of Hf and Zr alternate. From interface 1 to 2, its planes of 12 cations have 12, 24, 24, 24, 24, 24 and 12 O atoms before, between and after them. The learned potential PET-MAD annealed its faces from 2200 K, with springs that kept the electrode whole and the layers from mixing. r²SCAN took the lowest of 3 such stacks, tried 28 local disturbances on it (none of the last round lowered it by over 0.06 eV), and relaxed its atoms and period. It is one model, and a real interface has many structures.", "method": "XPS binding energies by ΔSCF in VASP 6.6.1, with plane waves to 420 eV and PAW potentials, in the meta-GGA r²SCAN, the meta-GGA LAK and the GGA PBEsol, each self-consistent. A binding energy is the total energy with one core electron taken from one atom, less the ground state's, with the atoms held. The valence electrons relax about the hole. The hole is spherical and has no spin, and the other core electrons are frozen, so there are no multiplets, spin–orbit splittings, satellites or widths. The structures were relaxed beforehand in our DFT code's r²SCAN. The runs have the one k-point (¼, ¼, 0), 0.2 eV of Gaussian smearing and no spin. The electron goes to the Fermi level, so the cell stays neutral. The hole's periodic images are removed by this study's own model of a Gaussian charge between grounded plates, with the oxide's calculated optical permittivity. The metal's electrons screen the hole, partly on its own atom, whose gain is counted in the bands within about 1 eV of the Fermi level. Holes are made only in the metal and within about 5.5 Å of it, since in so small a cell a further one and its images can pull the oxide's conduction band down to the Fermi level. The defect has the lowest form that a search found near its site, from starts that were built by rule or proposed by learned potentials. It's named as it was built, and its bonds show what it became. Only a few of the added and near atoms have a hole. Most near ones were picked for a bond to an added atom or for the largest change of their potential in our DFT code, so they aren't typical. The Fermi level sets its charge. Its own images are removed by that model too, with the static permittivity and a charge that is fitted to the far atoms' levels. The PAW files are Cl_GW, Hf_sv_GW, N, O, Ti_sv and Zr_sv. Where mixing didn't settle, a run went on by direct minimisation, and any error from FEXCP is that first try's.", "known_errors": "Against measurements, this study's HSE06 values (r²SCAN's at metals) were off on average by 0.32 eV (28.4%) in 55 shifts of atoms at interfaces or defects (with the right sign in 50 of the 51 of 0.3 eV or more), 0.33 eV (12.1%) in 16 shifts between layers (with the right sign in 16 of the 16 of 0.3 eV or more) and 0.42 eV (42% of a typical shift of 1 eV) in 38 lines counted from another element's or from a metal's Fermi level. Our marks are 25% with nine right signs in ten for each of the first two groups, and 0.5 eV for the third. By those, the first misses. Without GeO₂'s values, whose miss led us to change Ge's PAW file, the first group was 0.29 eV (26.6%) off, and the first misses. 49 more measured values have no calculated one. A measured peak's assignment to a bonding is itself often inferred, and some were measured on another shell, as Ga's and Ge's 3d. Of the shifts in the first two groups, O's 12 were 0.50 eV (32.1%) off. As a test of the frozen core, HSE06's shifts between gas molecules were set against all-electron ΔSCF in PySCF: Cl 2p was, on average over 2 shifts, 0.04 eV (4%) too large; Ti 2p was, in one shift, 0.29 eV (7%) too large; Zr 3d was, in one shift, 0.09 eV (4%) too large; O 1s was, on average over 15 shifts, 0.02 eV (1%) off. The oxide's binding energies include this model's interface dipole, and are probably too high: against 18 measurements, such stacks' barriers for electrons in our DFT code's HSE06 were 0.8 eV off on average (25%) with oxidised interfaces and 1.3 eV (42%) with stoichiometric ones, mostly too low. In r²SCAN, in two stacks on Ru, a 4 × 4 mesh of k-points lowered the metal's line by 0.12 to 0.13 eV, which can be most of a metal atom's shift, and six of the oxide's by up to 0.06 eV (6% of a shift of 1 eV). In four stacks, twice the area moved eight of the oxide's lines by −0.07 to +0.12 eV. It raised most those whose hole draws part of an electron into the oxide, as happens where the barrier is low. ", "notes": ["With the defect, O141 lies 3.0 Å from its own site in the clean stack; Cl357 lies 2.8 Å from the site of O142, on which it was put; O141 has moved onto the site of O142; 7 bonds beyond the defect's own atoms have formed or broken, so the changes include a rearrangement of the stack.", "No value is given where the hole and its periodic images pull an empty level of the oxide down to the Fermi level, and so draw electrons from the metal, which sudden photoemission need not do. That is so in r²SCAN, LAK and PBEsol for Zr302 in the clean stack, Zr298 in the clean stack, Zr308 in the clean stack and O173 in the clean stack.", "A hole within 3.5 Å of the metal can take much of an electron from it. Its value is then that of this well-screened state, which lies up to about 1 eV under the poorly screened one, may hold only part of the line's intensity, and doesn't count in a mean line. That is so in r²SCAN, LAK and PBEsol for Zr158 in the clean stack and Zr158 with the defect.", "With spin, our DFT code's r²SCAN gives some of the clean stack's atoms moments of up to 0.3 μB, which these runs lack."], "conventions": "A shift is positive where the binding energy is higher, and counts from a layer's mean line in the clean stack: Ti 2p from that of the electrode and Zr 3d and O 1s from that of the orthorhombic Hf₀.₅Zr₀.₅O₂. A mean line is that of the layer's regular inner atoms, with their mean initial state and the mean screening of up to three of them. In the oxide they are those 3 to 5.5 Å from the metal, which screens them more than it would a thick film, and so unevenly that this zero is uncertain by a few tenths of an eV. A shift's initial-state part is that of the core's Kohn–Sham level in the ground state, and its final-state part is the rest, which comes from how the hole is screened. Each binding energy is calculated as a difference from the same line in a gas, and put on an absolute scale by the measured Cl 2p₃/₂ at 207.22 eV in HCl (as given in Jolly, Lawrence Berkeley Laboratory report LBL-2565, 1974, on an old scale that is probably about 0.2 eV low), Ti 2p₃/₂ at 465.4 eV in TiCl₄ (as given in Kahk, Faraday Discuss., 236, 364, 2022) and O 1s at 539.9 eV in H₂O (as given in Huang, J. Chem. Theory Comput., 20, 7990, 2024). A shift uses no measured value. Bader charges are our DFT code's, in r²SCAN, without the hole. Atoms keep their numbers in the clean stack. A depth counts from the plane that divides two layers, which an interface's own atoms can lie on either side of. Added atoms follow the last. A change is an atom's binding energy with the defect, less its own in the clean stack. Places in Å count from the defect's centre, with z across the layers.", "mean_lines_of_the_clean_stack": [{"line": "Ti 2p", "layer": "electrode", "inner_atoms": 40, "of_which_a_hole_counts_in_the_mean": 1, "shift_eV": "the zero", "Ti 2p₃/₂ binding energy from the Fermi level, eV": {"r²SCAN": 455.11, "LAK": 454.98, "PBEsol": 455.56}, "standard_deviation_of_their_initial_state_shifts_in_PBEsol_eV": 0.06}, {"line": "Zr 3d", "layer": "orthorhombic Hf₀.₅Zr₀.₅O₂", "inner_atoms": 12, "of_which_a_hole_counts_in_the_mean": 0, "shift_eV": "the zero", "standard_deviation_of_their_initial_state_shifts_in_PBEsol_eV": 0.06}, {"line": "O 1s", "layer": "orthorhombic Hf₀.₅Zr₀.₅O₂", "inner_atoms": 48, "of_which_a_hole_counts_in_the_mean": 2, "shift_eV": "the zero", "O 1s binding energy from the Fermi level, eV": {"r²SCAN": 531.57, "LAK": 531.51, "PBEsol": 531.63}, "standard_deviation_of_their_initial_state_shifts_in_PBEsol_eV": 0.22, "part of the line that is screening by the other layers, in the continuum model, eV": -0.34}], "the_same_atoms_in_the_clean_stack": [{"atom": "Ti130", "place": "in the electrode's outer plane at interface 1", "bonds_angstrom": {"O141": 2.001, "N110": 2.057, "N113": 2.06, "N109": 2.067, "O142": 2.114, "O145": 2.223}, "bader_charge": 1.84, "Ti 2p shift, eV": {"r²SCAN": -0.08, "LAK": -0.08, "PBEsol": -0.06}, "parts_of_PBEsol's_shift_eV": {"initial_state": 0.01, "final_state": -0.07}, "Ti 2p₃/₂ binding energy from the Fermi level, eV": {"r²SCAN": 455.04, "LAK": 454.9, "PBEsol": 455.5}}, {"atom": "Zr158", "place": "2.7 Å into the orthorhombic Hf₀.₅Zr₀.₅O₂ from the electrode's outer plane at interface 1", "bonds_angstrom": {"O142": 2.019, "O172": 2.134, "O181": 2.15, "O182": 2.171, "O167": 2.201, "O145": 2.241, "O146": 2.419}, "bader_charge": 2.61, "Zr 3d binding energy from the Fermi level, less that of gaseous ZrF₄ from the vacuum, eV": {"r²SCAN": -9.18, "LAK": -9.12, "PBEsol": -9.11}, "its_gain_of_electrons_with_the_hole_in_r²SCAN": 1.14}, {"atom": "O141", "place": "1.0 Å outside the electrode's outer plane at interface 1", "bonds_angstrom": {"Ti130": 2.001, "Zr155": 2.031, "Ti131": 2.056, "Ti126": 2.126}, "bader_charge": -1.37, "O 1s shift, eV": {"r²SCAN": -0.56, "LAK": -0.56, "PBEsol": -0.52}, "parts_of_PBEsol's_shift_eV": {"initial_state": -0.04, "final_state": -0.48}, "O 1s binding energy from the Fermi level, eV": {"r²SCAN": 531.01, "LAK": 530.95, "PBEsol": 531.11}}], "with_the_defect": [{"place": "1.6 Å into the orthorhombic Hf₀.₅Zr₀.₅O₂ from the electrode's outer plane at interface 1", "new_bonds_angstrom": {"Ti125–Cl357": 2.6, "Ti126–Cl357": 2.48, "Ti129–O141": 2.07, "Ti129–Cl357": 2.46, "Ti133–O141": 2.09, "O141–Zr158": 2.02, "Zr153–Cl357": 2.53, "Zr154–Cl357": 2.49}, "broken_bonds_angstrom": {"Ti125–Zr153": 3.93, "Ti126–O141": 3.7, "Ti131–O141": 4.81, "O141–Zr155": 4.39}, "atoms_with_a_hole": [{"atom": "Cl357", "which": "added", "place": "1.6 Å into the orthorhombic Hf₀.₅Zr₀.₅O₂ from the electrode's outer plane at interface 1", "bonds_angstrom": {"Ti129": 2.459, "Ti126": 2.483, "Zr154": 2.492, "Zr153": 2.529, "Ti125": 2.601}, "bader_charge": -0.94, "Cl 2p₃/₂ binding energy from the Fermi level, eV": {"r²SCAN": 201.17, "LAK": 201.25, "PBEsol": 201.06}, "its_gain_of_electrons_with_the_hole_in_r²SCAN": 0.05}, {"atom": "Ti130", "which": "3.8 Å from the defect's centre", "place": "in the electrode's outer plane at interface 1", "bonds_angstrom": {"N110": 2.041, "N113": 2.053, "N109": 2.101, "O141": 2.119, "O145": 2.188}, "bader_charge": 1.59, "Ti 2p shift, eV": {"r²SCAN": -0.29, "LAK": -0.27, "PBEsol": -0.3}, "parts_of_PBEsol's_shift_eV": {"initial_state": -0.2, "final_state": -0.1}, "Ti 2p₃/₂ binding energy from the Fermi level, eV": {"r²SCAN": 454.83, "LAK": 454.71, "PBEsol": 455.26}, "change_eV": {"r²SCAN": -0.21, "LAK": -0.19, "PBEsol": -0.24}, "parts_of_PBEsol's_change_eV": {"initial_state": -0.22, "final_state": -0.02}}, {"atom": "Zr158", "which": "4.0 Å from the defect's centre", "place": "2.7 Å into the orthorhombic Hf₀.₅Zr₀.₅O₂ from the electrode's outer plane at interface 1", "bonds_angstrom": {"O141": 2.019, "O172": 2.121, "O182": 2.161, "O181": 2.163, "O167": 2.202, "O145": 2.232, "O146": 2.406}, "bader_charge": 2.6, "Zr 3d binding energy from the Fermi level, less that of gaseous ZrF₄ from the vacuum, eV": {"r²SCAN": -9.21, "LAK": -9.15, "PBEsol": -9.14}, "its_gain_of_electrons_with_the_hole_in_r²SCAN": 1.1, "change_eV": {"r²SCAN": -0.03, "LAK": -0.02, "PBEsol": -0.03}, "parts_of_PBEsol's_change_eV": {"initial_state": -0.05, "final_state": 0.02}}, {"atom": "O141", "which": "2.9 Å from the defect's centre", "place": "1.1 Å outside the electrode's outer plane at interface 1", "bonds_angstrom": {"Zr158": 2.019, "Ti129": 2.069, "Ti133": 2.087, "Ti130": 2.119}, "bader_charge": -1.37, "O 1s shift, eV": {"r²SCAN": -0.25, "LAK": -0.21, "PBEsol": -0.27}, "parts_of_PBEsol's_shift_eV": {"initial_state": 0.1, "final_state": -0.37}, "O 1s binding energy from the Fermi level, eV": {"r²SCAN": 531.31, "LAK": 531.3, "PBEsol": 531.36}, "change_eV": {"r²SCAN": 0.31, "LAK": 0.35, "PBEsol": 0.25}, "parts_of_PBEsol's_change_eV": {"initial_state": 0.13, "final_state": 0.12}}], "near_atoms_angstrom": {"Cl357": [0.0, 0.0, 0.0], "Ti129": [1.42, -0.91, -1.79], "Ti126": [-0.23, 1.79, -1.71], "Zr154": [-1.85, 1.44, 0.85], "Zr153": [0.63, -2.12, 1.23], "Ti125": [-1.79, -0.95, -1.64], "O141": [2.82, 0.02, -0.59], "O143": [1.45, -2.6, -0.57], "O177": [0.04, -0.95, 2.9], "O178": [-0.39, 1.84, 2.43], "O172": [2.32, -0.52, 2.0], "O150": [-3.16, 0.11, -0.38], "N109": [1.3, 0.89, -2.81], "N108": [-0.22, -1.78, -2.74], "N105": [-1.77, 0.86, -2.76], "O168": [-2.57, -0.28, 2.26], "Hf191": [1.13, 0.74, 3.27], "Ti130": [2.84, 1.81, -1.71], "Zr158": [3.75, 0.74, 1.05]}, "PBEsol's initial-state changes of the near atoms' lines, with no hole, eV": {"Ti129 2p": 0.06, "Ti126 2p": -0.22, "Zr154 3d": 0.0, "Zr153 3d": -0.06, "Ti125 2p": 0.09, "O141 1s": 0.13, "O143 1s": 0.0, "O177 1s": 0.04, "O178 1s": 0.02, "O172 1s": 0.0, "O150 1s": -0.09, "N109 1s": 0.01, "N108 1s": 0.06, "N105 1s": 0.09, "O168 1s": -0.01, "Hf191 4f": 0.15}}], "agreement_of_the_functionals_on_the_changes": {"margin": 0.1, "all methods": {"on_each_atom's_sign": {"agree": 2, "disagree": 0, "too_close_to_tell": 1}, "on_each_pair's_order": {"agree": 3, "disagree": 0}}, "LAK against r²SCAN": {"on_each_atom's_sign": {"agree": 2, "disagree": 0, "too_close_to_tell": 1}, "on_each_pair's_order": {"agree": 3, "disagree": 0}, "mean_difference": 0.0233, "mean_absolute_difference_as_percent_of_the_mean_size": 12.7, "mean_absolute_difference_in_changes_between_atoms_as_percent_of_their_mean_size": 5.8}, "PBEsol against r²SCAN": {"on_each_atom's_sign": {"agree": 2, "disagree": 0, "too_close_to_tell": 1}, "on_each_pair's_order": {"agree": 3, "disagree": 0}, "mean_difference": -0.03, "mean_absolute_difference_as_percent_of_the_mean_size": 16.4, "mean_absolute_difference_in_changes_between_atoms_as_percent_of_their_mean_size": 11.5}}, "median minutes for one hole on 32 CPUs, with each functional starting from the last one's orbitals": {"PBEsol": 23.8, "r²SCAN": 24.4, "LAK": 32.7}, "run_times": ["single points of the ground state in VASP, in PBEsol, then r²SCAN, then LAK, 2 runs (356 atoms): 2,554 to 5,286 s each on 32 vCPUs (AMD EPYC).", "single points with a core hole in VASP, in PBEsol, then r²SCAN, then LAK, 14 runs (356 atoms): 3,704 to 8,240 s each on 32 vCPUs (AMD EPYC, Intel Xeon)."]}